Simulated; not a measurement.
{"formula": "MnTiF6", "space_group": "Fm-3m", "property": "infrared spectrum", "method": {"name": "r²SCAN+U (U = 1.7 eV on Mn and 1.4 eV on Ti), from the harmonic vibrations at Γ and the Born charges, with those charges from Berry phases, and with the electronic permittivity in HSE06", "program": "dft", "known_error": "In our tests of r²SCAN on 200 measured infrared and Raman lines of 41 crystals, half of the frequencies were within 1.6% and nine in ten within 7%, soft ones worst, but no intensity was compared with a measurement; none of those tests was on a magnet."}, "notes": ["In our tests HSE06's electronic permittivity was 5% below the measured one in MnO, and 7 to 25% below PBEsol+U's in four oxides.", "By symmetry, the optical modes are A1g + Eg + T2g, seen in Raman spectra alone; 3T1u, seen in infrared spectra alone; and T1g + T2u, seen in neither.", "Only a few kinds of bond are examined in naming a mode's motion, so it may also stretch others.", "The magnetic order has less symmetry than the atoms, and the modes are averaged over its domains, so any splitting that it causes is left out.", "The lines are at their harmonic, transverse frequencies, and a negative one is imaginary. Stability away from Γ wasn't calculated. Intensities are areas, averaged over directions and for a mole of the formula as it's written. A relative one has the largest as 100, and is null where symmetry forbids the line. Only the main shares of the kinetic energy are given.", "The remaining notes are on the crystal's structure and ground state.", "In our tests on five chlorides and bromides, the gap in r²SCAN with a U was up to 1.5 eV too narrow. We have tested no fluoride, whose gap may be several eV too narrow.", "r²SCAN+U can choose the wrong magnetic order, or give one to a crystal that really has none."], "caution": "Some of these results are doubtful; see the notes after them.", "structure": {"cell": {"a": 7.951}, "sites": [["Mn", "4a", 0, 0, 0], ["Ti", "4b", 0.5, 0.5, 0.5], ["F", "24e", 0.2643, 0, 0]], "relaxed_in": "r²SCAN+U (U = 1.7 eV on Mn and 1.4 eV on Ti)", "starting_structure": "a calculated one from the Alexandria database"}, "values": {"infrared_active_lines": 3, "strongest_line_cm-1": null, "as_calculated_for_the_unstable_structure": {"strongest_line_cm-1": 548, "its_intensity_km_per_mol": 3087, "total_intensity_km_per_mol": 3951, "highest_polar_longitudinal_frequency_cm-1": 713, "lines": [{"frequency_cm-1": -34, "symmetry": "T1g", "relative_intensity": null, "raman_active": false, "kinetic_energy": "F 100%", "motion": "turns TiF₆ groups"}, {"frequency_cm-1": 140, "symmetry": "T2u", "relative_intensity": null, "raman_active": false, "kinetic_energy": "F 100%", "motion": "bends TiF₆ groups"}, {"frequency_cm-1": 180, "symmetry": "T1u", "relative_intensity": 28, "raman_active": false, "kinetic_energy": "F 49%, Mn 49%"}, {"frequency_cm-1": 268, "symmetry": "T2g", "relative_intensity": null, "raman_active": true, "kinetic_energy": "F 100%", "motion": "bends TiF₆ groups"}, {"frequency_cm-1": 330, "symmetry": "T1u", "relative_intensity": 0, "raman_active": false, "kinetic_energy": "Ti 38%, F 36%, Mn 26%", "motion": "bends TiF₆ groups"}, {"frequency_cm-1": 469, "symmetry": "Eg", "relative_intensity": null, "raman_active": true, "kinetic_energy": "F 100%", "motion": "stretches Ti–F antisymmetrically"}, {"frequency_cm-1": 548, "symmetry": "T1u", "relative_intensity": 100, "raman_active": false, "kinetic_energy": "F 62%, Ti 38%", "motion": "stretches Ti–F antisymmetrically"}, {"frequency_cm-1": 650, "symmetry": "A1g", "relative_intensity": null, "raman_active": true, "kinetic_energy": "F 100%", "motion": "stretches Ti–F symmetrically"}]}}, "ground_state": {"method": "r²SCAN+U", "program": "dft", "energy_above_hull_meV_per_atom": 5, "magnetic_order": "antiferromagnetic"}, "notes_on_the_results": {"notes": ["No line or strength counts as a value, since the structure is unstable.", "The Born charges, as means over directions and each element's atoms, are 2.72 for Mn, 4.72 for Ti and −1.24 for F. A line's dipole needn't follow from the mean Born charges, since their principal values run from −2.53 to −0.59 for F. A flat surface's strongest phonon polariton, at which the permittivity is −1, lies at 664 cm⁻¹.", "An imaginary frequency means that in r²SCAN+U the crystal would distort along that vibration. Moving the atoms along the vibration at 34i cm⁻¹ would lower the space group to I4/m, R-3 or C2/m, or further, depending on how its components are combined.", "The remaining notes are on the crystal's structure and ground state.", "The crystal lies 5 meV per atom above another structure of this formula, one from our own calculations in space group R-3."]}, "run_times": {"this_property": ["r²SCAN+U finite-difference Γ-point phonons with their ground state (16 atoms, 64 k-points, spin-polarised): 2.6 min on 16 vCPUs (Intel Xeon).", "r²SCAN+U single point with Berry-phase polarisation (16 atoms, 5×5×5 k-mesh, spin-polarised): 25 s on 4 vCPUs (Intel Xeon).", "r²SCAN+U single point with Berry-phase polarisation, 6 runs (16 atoms, 5×5×5 k-mesh, spin-polarised): 10 to 28 s each on 16 vCPUs, summing to 1.9 min.", "HSE06 single point (16 atoms, 25 k-points, spin-polarised): 16 s on 16 vCPUs (AMD EPYC).", "HSE06 DFPT permittivity and Born charges with their ground state (16 atoms, 25 k-points, further k-points of its own for the field's response, spin-polarised): 79 s on 32 vCPUs (AMD EPYC).", "Together these used 2.0 vCPU-hours."]}}